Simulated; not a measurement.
{"formula": "Y3Pd4Sn4", "space_group": "Immm", "property": "Mössbauer parameters", "of": {"nucleus": "119Sn"}, "method": {"name": "r²SCAN", "program": "dft", "known_error": "In our tests its isomer shifts missed 27 measured ones by 0.12 mm/s on average, and its splittings were typically a quarter off, and too large for tin(II)."}, "notes": ["The parameters are for atoms at rest. Velocities are for the γ ray of 23.87 keV. The splitting has the sign of eQVzz, for the excited level's tabulated quadrupole moment Q of −132 mb (Stone, IAEA, INDC(NDS)-0833, 2021). A site's number counts its element's sites in the structure's order.", "The isomer shift is against CaSnO₃ or SnO₂, from the density at the nucleus by a straight line that is fitted to the measured shifts of 27 sites. How well it ranks similar crystals hasn't been tested.", "Spin–orbit coupling is left out, which can move the gradients at and beside Sn. In our tests it moved some heavy elements' by next to nothing, and Bi's in Bi₂Se₃ by over half."], "values": {"sites": {"Sn1": {"isomer_shift_mm_per_s": 1.78, "quadrupole_splitting_mm_per_s": -1.07, "Vzz_1e21_V_per_m2": 12.5, "asymmetry": 0.44, "Vzz_axis": "along b (towards a neighbouring Sn)"}, "Sn2": {"isomer_shift_mm_per_s": 1.62, "quadrupole_splitting_mm_per_s": 0.53, "Vzz_1e21_V_per_m2": -6.01, "asymmetry": 0.61, "Vzz_axis": "along a"}}, "mean_isomer_shift_mm_per_s": 1.7}, "structure": {"cell": {"a": 4.408, "b": 7.353, "c": 14.675}, "sites": [["Y", "2a", 0, 0, 0], ["Y", "4j", 0.5, 0, 0.3698], ["Pd", "8l", 0, 0.2975, 0.3216], ["Sn", "4h", 0, 0.1972, 0.5], ["Sn", "4i", 0, 0, 0.2135]], "relaxed_in": "r²SCAN", "starting_structure": "a guess, made by putting other elements into a structure that a learned potential had relaxed, and scaling its cell"}, "ground_state": {"method": "r²SCAN", "program": "dft", "energy_above_hull_meV_per_atom": 28, "magnetic_order": "none"}, "notes_on_the_results": {"notes": ["By Löwdin's projections, Sn1's valence shell holds 1.35 s and 3.13 p electrons, of which the p orbital along the axis of Vzz holds 0.90 electrons, and the two across it 1.11 each on average; Sn2's valence shell holds 1.34 s and 3.00 p electrons, of which the p orbital along the axis of Vzz holds 1.04 electrons, and the two across it 0.98 each on average. These counts move charge from anions to cations, so they compare only between sites with like neighbours, and to about 0.03 electron. In our tests such counts followed large changes of a gradient, but not always those of about 10%. In a few test crystals an s electron was worth about +3.6 mm/s of shift, and a p electron −0.4."]}, "run_times": {"this_property": ["r²SCAN single point with electric field gradients, 2 runs (11 atoms): 11 s (960 k-points) and 18 s (432 k-points) on 16 vCPUs.", "r²SCAN single point (11 atoms, 432 k-points): 7 s on 16 vCPUs (AMD EPYC).", "Together these used 9.6 vCPU-minutes."]}}